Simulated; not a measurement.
{"formula": "V3O5F", "space_group": "Amm2", "property": "magnetocrystalline anisotropy and orbital moments", "method": {"name": "r²SCAN with spin–orbit coupling, by second variation with a local stand-in for r²SCAN's exchange–correlation kernel in the spins' response", "program": "dft", "known_error": "On insulators with first-row d³ or high-spin d⁵ ions in our tests, it missed the measured anisotropy by up to 0.35 meV per magnetic atom."}, "notes": ["The finest k-mesh has 1,600 points, with 108 empty bands and a smearing of 0.1 eV.", "An element's sites are numbered as they come in the structure.", "The remaining notes are on the crystal's structure and ground state.", "In our tests on oxides, the gap in r²SCAN with a U missed measured ones by 0.5 eV on average, and was about as often too wide as too narrow.", "r²SCAN+U can choose the wrong magnetic order, or give one to a crystal that really has none."], "caution": "Some of these results are doubtful; see the notes after them.", "values": {"anisotropy_constant_MJ_per_m3": null}, "structure": {"cell": {"a": 9.064, "b": 6.232, "c": 6.53}, "sites": [["V", "2a", 0, 0, 0], ["V", "2b", 0.5, 0, 0.4973], ["V", "4c", 0.1551, 0, 0.4984], ["V", "4c", 0.3358, 0, 0.9572], ["O", "2a", 0, 0, 0.303], ["O", "2a", 0, 0, 0.6904], ["O", "4c", 0.3342, 0, 0.6921], ["O", "4e", 0.5, 0.1939, 0.9954], ["O", "8f", 0.1755, 0.2044, 0.9957], ["F", "4c", 0.3325, 0, 0.2911]], "relaxed_in": "r²SCAN+U (U = 1 eV on V)", "starting_structure": "a calculated one from the Alexandria database"}, "ground_state": {"method": "r²SCAN+U", "program": "dft", "energy_above_hull_meV_per_atom": 6, "magnetic_order": "ferromagnetic"}, "notes_on_the_results": {"notes": ["None of the figures below is given as a value, since r²SCAN loses the gap that the crystal has in its ground state.", "Spin–orbit coupling is added to the collinear state by second variation. In r²SCAN the spin moments within atomic spheres are V1 1.41, V2 1.37, V3 0.99, V4 0.86, O1 −0.05, O2 −0.04, O3 −0.08, O4 −0.05, O5 −0.08 μB. This calculation leaves out the U, so its moments and gap differ from the ground state's. The net spin moment gives μ₀M = 0.51 T.", "The easiest direction comes out as a. Spins along b cost 0.0254 meV per magnetic atom more, and along c, the hardest, 0.0257. The barrier between the first two is K = 0.132 MJ/m³, to within about 0.016 from the k-points and their smearing.", "Orbital moments within atomic spheres, in second variation, with the spins along a and then along b, and positive where parallel to the atom's spin: V1 −0.037 and −0.023; V2 −0.028 and −0.041; V3 −0.019 and −0.024; V4 −0.019 and −0.018 μB.", "The remaining notes are on the crystal's structure and ground state.", "The crystal lies 6 meV per atom above another structure of this formula, one from the Materials Project in space group Pmn2_1."]}, "run_times": {"this_property": ["r²SCAN single point with force-theorem magnetic anisotropy (18 atoms, 72 k-points, spin-polarised): 4.4 min on 4 vCPUs (Intel Xeon).", "r²SCAN single point with force-theorem magnetic anisotropy, 2 runs (18 atoms, 200 k-points, spin-polarised): 2.6 min and 8.7 min (1,600-point k-mesh for the non-self-consistent bands) on 16 vCPUs (Intel Xeon).", "pymatgen, Ewald sums of magnetic dipoles: 1 s on 4 vCPUs (Intel Xeon).", "Together these used 3.3 vCPU-hours."]}}